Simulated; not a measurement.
{"material": "amorphous B₀.₅Si₀.₅O₁.₅N₀.₁₇ on GaN", "family": "amorphous insulators on GaN and silicon carbide", "design": {"channel": "GaN", "host": "Si", "guest": "B", "share": 0.5, "nitrogen": 0.1}, "what": "one cell of amorphous B₀.₅Si₀.₅O₁.₅N₀.₁₇", "formula": "B24N8O72Si24", "method": "Quenched from the melt with the learned potential PET-MAD, which also gave the vibrations, and relaxed with its cell in r²SCAN (our DFT code). The gap with vibrations is from one snapshot, so its difference from the gap at rest is noisy. A gap is at Γ. It passes over one filled level for every 20 anions, and up to as many empty ones that are spread over fewer than ten atoms. The optical permittivity is from r²SCAN in VASP.", "check_against_measurements": {"summary": "Barriers for holes were compared with 18 photoemission values from three groups, mostly of simple oxides on GaN. A change of insulator within one group's values was 0.63 eV off, against 1.03 eV for predicting no change, but among the metal oxides alone it was hardly better than predicting no change. Barriers for electrons failed the same check (1.6 eV off, no better than no change), and oxynitrides, the interface's own dipole and the other properties are unchecked.", "properties": {"barrier for holes": {"bar": "missed, with an error in a change of 0.63 eV, where 0.5 was allowed and predicting no change gives 1.03", "least_change_taken_as_resolved": "0.65 eV"}}, "failed": {"barrier for electrons": "an error in a change of 1.63 eV, against a bar of 0.50 and 1.60 for predicting no change"}}, "caveats": ["The hybrid's gaps of these glasses can miss those of real films by about 2 eV either way. Silica's is 9.9 eV against a measured 8.9 (Afanas'ev and Stesmans, 2000), and MgO's barriers on GaN are 2.3 eV for holes and 0.1 for electrons, against a measured 1.2 and 2.8 (Supardan and colleagues, 2019)."], "caution": "Some of these results are doubtful; see the notes after them.", "quench_ps": 13.8, "partly_crystallised": false, "density_g_cm3": 1.954, "optical_permittivity_zz": 2.193, "gap_ev": {"r2scan": 4.674, "hse06": 5.598, "dielectric_dependent_pbe0": 8.2, "dielectric_dependent_pbe0_with_vibrations": 8.467}, "cations": {"B": {"anions_around": 2.875, "median_bond_angstrom": 1.372}, "Si": {"anions_around": 4.0, "median_bond_angstrom": 1.623}}, "largest_force_left_ev_angstrom": 0.05, "structure_from_learned_potential": {"lattice_angstrom": [[12.191, 0.0, 0.0], [0.0, 12.191, 0.0], [0.0, 0.0, 12.191]], "sites_fractional": [["O", 0.3931, 0.1367, 0.0929], ["O", 0.8346, 0.1563, 0.4028], ["B", 0.8017, 0.6676, 0.5079], ["O", 0.6306, 0.1407, 0.8887], ["O", 0.7636, 0.4017, 0.4898], ["Si", 0.0312, 0.993, 0.4109], ["O", 0.2658, 0.3267, 0.4546], ["O", 0.6244, 0.109, 0.4051], ["O", 0.6798, 0.2886, 0.0108], ["B", 0.5296, 0.3909, 0.3402], ["O", 0.4441, 0.8501, 0.0948], ["Si", 0.9652, 0.1041, 0.8473], ["O", 0.5136, 0.2922, 0.9156], ["B", 0.1413, 0.7784, 0.0664], ["O", 0.7542, 0.9957, 0.5275], ["B", 0.6078, 0.839, 0.3723], ["O", 0.8347, 0.123, 0.8351], ["Si", 0.2641, 0.2892, 0.5835], ["B", 0.0946, 0.1546, 0.0289], ["O", 0.3258, 0.1706, 0.596], ["B", 0.6074, 0.2398, 0.9363], ["B", 0.3231, 0.624, 0.194], ["B", 0.9817, 0.9294, 0.7397], ["B", 0.9764, 0.6359, 0.796], ["O", 0.2076, 0.1025, 0.229], ["O", 0.4456, 0.9878, 0.5489], ["Si", 0.3243, 0.8421, 0.1505], ["O", 0.731, 0.2056, 0.5775], ["N", 0.2571, 0.5246, 0.2025], ["Si", 0.1238, 0.5086, 0.2455], ["B", 0.5611, 0.1849, 0.3557], ["O", 0.4287, 0.5922, 0.1639], ["O", 0.4474, 0.3935, 0.2635], ["O", 0.8885, 0.7629, 0.2675], ["O", 0.6043, 0.9943, 0.1541], ["O", 0.6265, 0.5328, 0.5901], ["O", 0.0505, 0.8016, 0.1294], ["O", 0.0578, 0.3596, 0.7932], ["Si", 0.6779, 0.5032, 0.4722], ["B", 0.9285, 0.1828, 0.3524], ["Si", 0.3941, 0.3458, 0.9361], ["O", 0.0173, 0.5431, 0.7529], ["O", 0.2944, 0.0601, 0.4195], ["O", 0.7201, 0.1782, 0.2031], ["O", 0.1554, 0.6796, 0.0171], ["Si", 0.3262, 0.0472, 0.5485], ["Si", 0.7887, 0.3248, 0.5982], ["N", 0.6657, 0.5488, 0.8109], ["O", 0.9191, 0.3098, 0.6214], ["O", 0.8096, 0.9681, 0.2256], ["O", 0.0165, 0.1135, 0.3536], ["O", 0.2249, 0.8549, 0.0649], ["O", 0.3663, 0.0285, 0.8994], ["O", 0.5538, 0.843, 0.4702], ["B", 0.4815, 0.8817, 0.5451], ["Si", 0.5621, 0.866, 0.151], ["O", 0.0783, 0.897, 0.691], ["O", 0.7189, 0.8445, 0.3712], ["O", 0.2958, 0.7286, 0.215], ["O", 0.6035, 0.7896, 0.8451], ["O", 0.0067, 0.1573, 0.9639], ["N", 0.7191, 0.9292, 0.8897], ["Si", 0.2415, 0.0055, 0.3133], ["O", 0.9917, 0.9739, 0.8435], ["Si", 0.6906, 0.8024, 0.9506], ["B", 0.1968, 0.3572, 0.3743], ["Si", 0.0307, 0.2827, 0.6904], ["N", 0.8097, 0.7714, 0.5687], ["Si", 0.7784, 0.8994, 0.615], ["O", 0.4005, 0.6132, 0.671], ["N", 0.7831, 0.0896, 0.0402], ["B", 0.7212, 0.6159, 0.8676], ["O", 0.551, 0.8253, 0.2767], ["O", 0.0438, 0.4278, 0.1722], ["O", 0.0644, 0.0121, 0.5363], ["O", 0.6669, 0.9002, 0.6909], ["O", 0.5113, 0.4058, 0.7096], ["N", 0.9827, 0.6569, 0.9128], ["O", 0.897, 0.6526, 0.091], ["Si", 0.7695, 0.2245, 0.0832], ["O", 0.1327, 0.9369, 0.3453], ["B", 0.4233, 0.7075, 0.6469], ["B", 0.067, 0.4675, 0.8266], ["B", 0.4413, 0.1392, 0.1827], ["Si", 0.8342, 0.8722, 0.3147], ["O", 0.1389, 0.4526, 0.3683], ["O", 0.9411, 0.2785, 0.2948], ["O", 0.0228, 0.1596, 0.7427], ["B", 0.884, 0.7001, 0.6309], ["Si", 0.7266, 0.0476, 0.1609], ["O", 0.927, 0.7146, 0.7308], ["B", 0.1284, 0.9585, 0.6131], ["O", 0.1867, 0.2898, 0.2814], ["O", 0.1342, 0.2784, 0.6076], ["B", 0.089, 0.6088, 0.9556], ["O", 0.3062, 0.2471, 0.9322], ["O", 0.7351, 0.6195, 0.4334], ["O", 0.4397, 0.8103, 0.6223], ["B", 0.1626, 0.2007, 0.2241], ["Si", 0.7357, 0.1169, 0.4815], ["O", 0.3903, 0.3984, 0.0579], ["B", 0.8887, 0.6684, 0.9792], ["O", 0.7243, 0.3747, 0.7014], ["N", 0.777, 0.6914, 0.9327], ["Si", 0.9743, 0.7064, 0.184], ["O", 0.3284, 0.9347, 0.2463], ["O", 0.9227, 0.9207, 0.4004], ["Si", 0.628, 0.4683, 0.7086], ["O", 0.5844, 0.4801, 0.378], ["Si", 0.3145, 0.1188, 0.9675], ["O", 0.188, 0.1021, 0.0155], ["O", 0.4832, 0.1463, 0.2776], ["O", 0.6522, 0.8026, 0.0773], ["B", 0.4027, 0.4109, 0.7332], ["O", 0.8777, 0.3015, 0.0936], ["O", 0.5629, 0.2911, 0.3828], ["Si", 0.9809, 0.3143, 0.1741], ["B", 0.6562, 0.8792, 0.7993], ["O", 0.884, 0.6082, 0.5632], ["O", 0.8836, 0.9353, 0.6877], ["O", 0.3693, 0.4311, 0.8393], ["Si", 0.3835, 0.4647, 0.1696], ["O", 0.3265, 0.3769, 0.6572], ["N", 0.1146, 0.5019, 0.9254], ["O", 0.0805, 0.2169, 0.1354], ["O", 0.2394, 0.9674, 0.61], ["O", 0.0535, 0.6214, 0.2498], ["Si", 0.74, 0.0654, 0.9096]]}, "structure_after_r2scan": {"lattice_angstrom": [[11.858, 0.09, -0.526], [0.09, 12.29, 0.014], [-0.526, 0.014, 12.835]], "sites_fractional": [["O", 0.3825, 0.1657, 0.1033], ["O", 0.8493, 0.1568, 0.4075], ["B", 0.7785, 0.6781, 0.5307], ["O", 0.6223, 0.1368, 0.8913], ["O", 0.76, 0.4205, 0.4885], ["Si", 0.0426, 0.9809, 0.4104], ["O", 0.2445, 0.3041, 0.4633], ["O", 0.6343, 0.1191, 0.4099], ["O", 0.6562, 0.2733, 0.0243], ["B", 0.5355, 0.3948, 0.3189], ["O", 0.4246, 0.8455, 0.0969], ["Si", 0.9633, 0.124, 0.8522], ["O", 0.49, 0.2771, 0.9129], ["B", 0.121, 0.7758, 0.0877], ["O", 0.7698, 0.0074, 0.5338], ["B", 0.6124, 0.8421, 0.3504], ["O", 0.8278, 0.1216, 0.8475], ["Si", 0.2651, 0.273, 0.5868], ["B", 0.0905, 0.1541, 0.0392], ["O", 0.335, 0.1568, 0.5959], ["B", 0.5886, 0.2278, 0.9411], ["B", 0.3212, 0.6161, 0.1864], ["B", 0.0072, 0.9545, 0.7444], ["B", 0.9671, 0.6425, 0.8128], ["O", 0.2138, 0.0881, 0.2377], ["O", 0.4649, 0.9733, 0.5595], ["Si", 0.3167, 0.8342, 0.163], ["O", 0.7551, 0.2206, 0.569], ["N", 0.256, 0.5162, 0.1937], ["Si", 0.1259, 0.4982, 0.2382], ["B", 0.5717, 0.1917, 0.352], ["O", 0.4224, 0.5865, 0.1458], ["O", 0.457, 0.3872, 0.2344], ["O", 0.8769, 0.7436, 0.2695], ["O", 0.5978, 0.9869, 0.1453], ["O", 0.5883, 0.5139, 0.5707], ["O", 0.0291, 0.7964, 0.1434], ["O", 0.0919, 0.3846, 0.7845], ["Si", 0.6592, 0.5119, 0.4692], ["B", 0.9387, 0.1751, 0.3538], ["Si", 0.3705, 0.3381, 0.9261], ["O", 0.0225, 0.5626, 0.7667], ["O", 0.3148, 0.051, 0.4223], ["O", 0.7214, 0.1606, 0.2042], ["O", 0.1401, 0.6782, 0.0432], ["Si", 0.3436, 0.0361, 0.5477], ["Si", 0.7966, 0.3451, 0.5923], ["N", 0.6753, 0.5736, 0.7684], ["O", 0.9321, 0.3441, 0.621], ["O", 0.8101, 0.9488, 0.2191], ["O", 0.0249, 0.1003, 0.3533], ["O", 0.2015, 0.8559, 0.0907], ["O", 0.3757, 0.0298, 0.9382], ["O", 0.5401, 0.8725, 0.4223], ["B", 0.5035, 0.8781, 0.5192], ["Si", 0.555, 0.8604, 0.1352], ["O", 0.1068, 0.9266, 0.7038], ["O", 0.7255, 0.8506, 0.3749], ["O", 0.2994, 0.7175, 0.2193], ["O", 0.5976, 0.8046, 0.8194], ["O", 0.0047, 0.1736, 0.9681], ["N", 0.7209, 0.9298, 0.8891], ["Si", 0.2548, 0.9934, 0.3214], ["O", 0.016, 0.0028, 0.8413], ["Si", 0.6749, 0.8064, 0.9351], ["B", 0.1965, 0.3427, 0.3727], ["Si", 0.041, 0.303, 0.6982], ["N", 0.8045, 0.783, 0.5812], ["Si", 0.79, 0.9139, 0.622], ["O", 0.4018, 0.6487, 0.6821], ["N", 0.7789, 0.0817, 0.0457], ["B", 0.7178, 0.6291, 0.8444], ["O", 0.5739, 0.8096, 0.2519], ["O", 0.0418, 0.4134, 0.1707], ["O", 0.0689, 0.999, 0.5335], ["O", 0.6813, 0.9225, 0.6925], ["O", 0.514, 0.4191, 0.7336], ["N", 0.9699, 0.6511, 0.9254], ["O", 0.8787, 0.6492, 0.0887], ["Si", 0.7581, 0.2119, 0.0918], ["O", 0.1474, 0.9268, 0.3554], ["B", 0.4504, 0.7165, 0.6341], ["B", 0.0845, 0.4853, 0.8337], ["B", 0.4378, 0.1582, 0.1891], ["Si", 0.8363, 0.8592, 0.3119], ["O", 0.1503, 0.4435, 0.356], ["O", 0.9498, 0.2685, 0.2962], ["O", 0.0001, 0.1957, 0.758], ["B", 0.8655, 0.7051, 0.6533], ["Si", 0.7255, 0.0338, 0.1565], ["O", 0.9093, 0.7219, 0.7511], ["B", 0.1441, 0.9593, 0.6126], ["O", 0.1963, 0.2753, 0.2838], ["O", 0.1411, 0.2611, 0.6277], ["B", 0.084, 0.6065, 0.9703], ["O", 0.2803, 0.2411, 0.931], ["O", 0.7055, 0.6368, 0.4543], ["O", 0.5025, 0.7819, 0.5745], ["B", 0.167, 0.1859, 0.231], ["Si", 0.7533, 0.1264, 0.484], ["O", 0.3765, 0.4, 0.038], ["B", 0.8744, 0.6657, 0.9816], ["O", 0.7245, 0.384, 0.6862], ["N", 0.7611, 0.693, 0.9268], ["Si", 0.9592, 0.6949, 0.1858], ["O", 0.3373, 0.9189, 0.2597], ["O", 0.9343, 0.9064, 0.3924], ["Si", 0.6233, 0.475, 0.6923], ["O", 0.5759, 0.4886, 0.3626], ["Si", 0.307, 0.1208, 0.9826], ["O", 0.1848, 0.0983, 0.0315], ["O", 0.4878, 0.1474, 0.2797], ["O", 0.629, 0.805, 0.0491], ["B", 0.4019, 0.4009, 0.7327], ["O", 0.8656, 0.2916, 0.1043], ["O", 0.5793, 0.2996, 0.3648], ["Si", 0.9785, 0.3021, 0.1803], ["B", 0.6627, 0.8914, 0.7904], ["O", 0.85, 0.6099, 0.5957], ["O", 0.9045, 0.9441, 0.6917], ["O", 0.3481, 0.4112, 0.8229], ["Si", 0.3785, 0.4603, 0.1472], ["O", 0.3426, 0.3641, 0.6433], ["N", 0.1291, 0.5122, 0.9333], ["O", 0.0761, 0.2027, 0.1451], ["O", 0.2568, 0.9556, 0.5992], ["O", 0.0478, 0.6069, 0.2436], ["Si", 0.7376, 0.0631, 0.9163]]}, "notes_on_the_results": {"known_limit": "Against 12 measured cases on GaN and SiC, ten of this method's conduction edges were within about 0.8 eV, as often high as low. MgO's was about 3 eV too low, and that of an oxide of Al and Ti 1.5 eV too high. So a change in the barrier for electrons between insulators was no better than predicting none. "}, "run_times": ["r²SCAN and HSE06 on the channel's crystal in our DFT code (4 atoms): 11 s on 16 vCPUs (Intel Xeon).", "melt, quench and vibrations of the glass with PET-MAD, 6 runs (128 atoms): 2,780 to 3,045 s each on 4 vCPUs (AMD EPYC).", "r²SCAN relaxation of the glass in our DFT code, 6 runs (128 atoms): 94 to 428 s each on 16 vCPUs (AMD EPYC, Intel Xeon).", "levels of the glass in our DFT code, once with HSE06 and twice with dielectric-dependent PBE0, 6 runs (128 atoms): 265 to 539 s each on 16 vCPUs (AMD EPYC, Intel Xeon).", "melt and quench of the insulator on the channel with PET-MAD, 10 runs (310 atoms): 1,288 to 3,826 s each on 16 vCPUs (AMD EPYC).", "r²SCAN relaxation of the stack in our DFT code, 10 runs (400 atoms): 438 to 1,056 s each on 16 vCPUs (AMD EPYC, Intel Xeon)."]}